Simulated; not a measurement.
{"formula": "FeNbTe2", "space_group": "Pmna", "property": "magnetocrystalline anisotropy and orbital moments", "method": {"name": "r²SCAN with spin–orbit coupling, in the projected form, by second variation, summed by tetrahedra, without the spins' canting", "program": "dft", "known_error": "On 20 ferromagnetic metals in our tests, given their measured structures and orders, it had the measured easy direction for 16 and the anisotropy constant within a factor of two for 10, but another order can reverse its sign. r²SCAN has no unique form for spins that can tilt. On 60 random magnets with small cells, in the DFT code but with smearing, older PAW data and coarser k-meshes, the spin–orbit part in its multicollinear form, which we trust less, differed from the projected form's by a median of 21%, and had the other sign for 6."}, "notes": ["These values belong to the calculated collinear order, which may well not be the real one, and another order would have others.", "The anisotropy field is 2K/M, the magnetic hardness is √(K/μ₀M²), and the bound on the energy product is for a coercivity as large as that field.", "The anisotropy is for 0 K, and includes the dipolar energy. We haven't tested the orbital moments against measurements.", "An element's sites are numbered as they come in the structure.", "The remaining notes are on the crystal's structure and ground state.", "A measured crystal that otherwise matches it is reported with a distortion to a lower symmetry, which the calculated one lacks.", "r²SCAN+rVV10 can give a metal moments that are too large, or that the real one lacks, and can choose the wrong order.", "r²SCAN puts the magnetic metals Cr, Fe and Co too low in energy beside many of their compounds, so this crystal's energy above the hull may be too high."], "caution": "Some of these results are doubtful; see the notes after them.", "values": {"anisotropy_constant_MJ_per_m3": 0.16, "anisotropy_energy_meV_per_magnetic_atom": 0.093, "easy_axis": "b", "hard_axis": "c", "direction_is_clear_of_the_k_point_error": true, "anisotropy_field_T": 1.5, "magnetic_hardness_parameter": 1.73, "bound_on_the_energy_product_kJ_per_m3": 13, "spin_magnetisation_T": 0.26, "orbital_moments_μB": {"spins along b": {"Fe": 0.071, "Nb": 0.003, "Te2": 0.001}, "spins along a": {"Fe": 0.087, "Nb": 0.036, "Te2": -0.004}}}, "structure": {"cell": {"a": 8.044, "b": 7.4, "c": 6.338}, "sites": [["Fe", "4h", 0, 0.1149, 0.1346], ["Nb", "4e", 0.2968, 0, 0], ["Te", "4g", 0.25, 0.3163, 0.25], ["Te", "4h", 0, 0.2262, 0.7428]], "relaxed_in": "r²SCAN+rVV10", "starting_structure": "a calculated one from the Materials Project"}, "ground_state": {"method": "r²SCAN+rVV10", "program": "dft", "energy_above_hull_meV_per_atom": 63, "magnetic_order": "ferrimagnetic", "kind_of_order_is_decided_in_this_method": false}, "notes_on_the_results": {"notes": ["Spin–orbit coupling is added to the collinear state by second variation. In r²SCAN the spin moments within atomic spheres are Fe 2.53, Nb −0.36 μB. The magnetic atoms are taken to be those of Fe.", "The easiest direction is b. Spins along a cost 0.093 meV per magnetic atom more, and along c, the hardest, 0.550. The barrier between the first two is K = 0.158 MJ/m³, to within about 0.068 from the k-points and how they are summed.", "In meV per magnetic atom, the energy along a less that along b is made of +0.101 from spin–orbit coupling in second variation with smearing, −0.032 from removing the smearing and +0.024 from the dipolar fields between the atoms (without a sample's shape). Half the change in each element's spin–orbit energy is Fe −0.084, Nb −0.102, Te +0.211. That splits what two elements cause together equally between them, and would add up to the first part if second order were exact. Here the shares add up to +0.025, which is far from it, so they are at best a rough guide to which element causes the anisotropy.", "Orbital moments are means over a site's atoms, projected on orthogonalised (Löwdin) atomic orbitals, in second variation, and positive where parallel to the atom's spin.", "The elements' parts nearly cancel, so second variation may be far off a self-consistent result.", "The dipolar part is summed over the spin density of the run without spin–orbit coupling. It leaves out each atom's field on itself, taking an atom to be all the points that lie nearest to it. With touching spheres as the atoms, it would be +0.029 meV per magnetic atom, in place of +0.024.", "In its projected form, r²SCAN sees the spin density only along the direction that is being tested, so a tilt of the spins away from that direction has no exchange field. Symmetry lets the spins cant when they lie along some of these directions. The projected form leaves out the energy of that canting, which can exceed the whole anisotropy, and reverse its sign.", "The finest k-mesh has 864 points. The directions' energies are summed on it by tetrahedra, which have no smearing but converge more slowly with the k-mesh. The density, the spin and orbital moments and the elements' shares have a Gaussian smearing of 0.1 eV. The PAW data and the cutoff, of 561 eV, are the defaults of the DFT code.", "The remaining notes are on the crystal's structure and ground state.", "Another structure of this formula, a measured one (COD 7132970) in space group P2_1/c, lies 13 meV per atom below the crystal.", "The magnetic order is undecided, since the lowest states are too close to rank with confidence."]}, "run_times": {"this_property": ["r²SCAN single point (16 atoms, 108 k-points, spin-polarised): 27 s on 8 vCPUs (Intel Xeon).", "NumPy and SciPy, dipolar sum over the spin density: 7 s on 8 vCPUs (Intel Xeon).", "r²SCAN single point with force-theorem magnetic anisotropy, continued from the converged state (16 atoms, 108 k-points, 864-point k-mesh for the non-self-consistent bands, spin-polarised): 4.4 min on 8 vCPUs (Intel Xeon).", "Together these used 39 vCPU-minutes."]}}